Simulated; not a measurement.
{"formula": "YCuW2O8", "space_group": "P2/c", "property": "large polarons", "method": {"name": "r²SCAN, by Fröhlich's model and Feynman's solution of it, from the band masses, the Born charges and the vibrations at Γ", "program": "dft", "known_error": "In our tests on six simple semiconductors and halides, the electrons' coupling lay within 20% of the value that follows from measurements in five (listed by Devreese, arXiv:cond-mat/0004497) and was half of it in CuCl (whose measured phonon we took from memory), and holes, edges of d or f bands and compounds of Pb, Bi or Po weren't tested."}, "notes": ["Spin–orbit coupling is left out. Where an edge is made of the levels of W, other than s levels, it can change that carrier's mass severalfold, and the other values change with the mass.", "Masses are in electron masses, at the polar phonons' energy from each band edge, and α is the Fröhlich coupling. The model leaves out short-range forces, which can trap a carrier whatever its α.", "Here k is in the reciprocal vectors of the cell that is given.", "The remaining notes are on the crystal's structure and ground state.", "r²SCAN binds monovalent Cu in oxides too weakly against divalent Cu and the metal, by about 0.1 eV for each Cu atom in our test against measurement. So it makes Cu₂O unstable against CuO and Cu, though the real one is stable.", "r²SCAN puts Cu's and Ag's filled d levels too high, so such a compound's gap is typically 0.8 to 1.5 eV too narrow, and can close."], "caution": "Some of these results are doubtful; see the notes after them.", "values": {"electron_frohlich_coupling": 4.31, "electron_polaron_binding_meV": 190, "electron_polaron_mass_m_e": null, "hole_frohlich_coupling": 3.86, "hole_polaron_binding_meV": 167, "hole_polaron_mass_m_e": 6.9, "mean_longitudinal_polar_phonon_meV": 41}, "structure": {"cell": {"a": 4.982, "b": 5.895, "c": 10.889, "beta": 113.73}, "sites": [["Y", "2e", 0, 0.1869, 0.25], ["Cu", "2f", 0.5, 0.7762, 0.25], ["W", "4g", 0.235, 0.323, 0.9833], ["O", "4g", 0.1502, 0.4164, 0.6138], ["O", "4g", 0.2122, 0.1317, 0.1064], ["O", "4g", 0.2734, 0.1358, 0.8612], ["O", "4g", 0.3498, 0.3869, 0.4067]], "relaxed_in": "r²SCAN", "starting_structure": "a measured one from the Crystallography Open Database"}, "ground_state": {"method": "r²SCAN", "program": "dft", "energy_above_hull_meV_per_atom": 16, "magnetic_order": "none"}, "notes_on_the_results": {"notes": ["ε∞ is 6.10 and ε₀ is 20.5, and 1/ε∞ − 1/ε₀, as a mean over directions, is 0.116. The longitudinal polar modes that screen most lie between 7 and 106 meV. One mean stands for them only roughly.", "Electrons, at the zone-boundary point k = (0, 0.5, 0): the conductivity mass is 2.9, and α uses ⟨√m⟩² = 3.5. Summed over the polar modes, α is 4.31, and with a mean phonon of 41 meV the length √(ħ/2mω) is 5.2 Å. The polaron is bound by 190 meV, and its mass is 17. With the band's anisotropy, the coupling is taken to add to the polaron's mass as α = 5.73 would in a round band. By direction and band, the masses run from about 1.6 to 13 or more, so one mass stands for them only roughly. The polaron's mass counts as no value, since at so strong a coupling it rises steeply with any error in α, and the carrier may trap itself.", "Holes, at the zone-boundary point k = (0.5, 0.5, 0): the conductivity mass is 2.3, and α uses ⟨√m⟩² = 2.6. Summed over the polar modes, α is 3.86, and with a mean phonon of 41 meV the length √(ħ/2mω) is 6.0 Å. The polaron is bound by 167 meV, and its mass is 6.9. With the band's anisotropy, the coupling is taken to add to the polaron's mass as α = 4.47 would in a round band. By direction and band, the masses run from about 1.2 to 5.7 or more, so one mass stands for them only roughly.", "With so narrow a calculated gap, ε∞ and a light band's mass can be far off, and the polarons' values with them."]}, "run_times": {"this_property": ["r²SCAN DFPT Γ-point phonons, permittivity and Born charges with their ground state (24 atoms, 80 k-points, further k-points of its own for the field's response): 2.3 min on 16 vCPUs (AMD EPYC).", "r²SCAN DFPT Γ-point phonons with their ground state (24 atoms, 336 k-points): 4.8 min on 16 vCPUs (AMD EPYC).", "r²SCAN single point with band energies, 2 runs (24 atoms, 36 k-points, bands at 105 k-points): 14 to 16 s each on 16 vCPUs.", "Together these used 2.0 vCPU-hours."]}}